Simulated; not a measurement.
{"material": "GaN with Lu on 16.7% of the cation sites, as a (0001) film at -2% biaxial strain", "wanted": "its permittivity, stiffness and piezoelectric constants", "series": ["GaN with 8 X on cation sites, in a cell of 48 formula units, as a film at -2% strain: the element X changes", "GaN with n Lu on cation sites, in a cell of 48 formula units, as a film at -2% strain: the number n changes", "GaN with 8 Lu on cation sites, in a cell of 48 formula units, as a film: the strain changes"], "method": "Plane-wave PAW DFT in our DFT code, at 0 K, in a neutral periodic cell of 48 formula units, Ga40Lu8N48, with a smooth cutoff centred at 570 eV (510 in HSE06). Structures were searched with the learned potential PET-MAD, and relaxed on the forces of r²SCAN+rVV10. The cations are in one fixed quasi-random arrangement. The film is a bulk cell with no surfaces, whose plane is held at this strain from the same composition's stress-free wurtzite phase (positive is tensile). Its height is free. Values in r²SCAN, PBEsol and LDA are each relaxed again in that functional, on its own lattice. Gaps are between the last filled and the first empty level on four k-points that include Γ, after a search for lower electronic states, and HSE06's are on the r²SCAN+rVV10 structures. Optical permittivities and Born charges are by perturbation theory, on k-points that our DFT code refines. The ions' harmonic response, the stiffness and the Berry phases are by finite differences on a shifted 2×2×2 k-mesh.", "definitions": "Permittivities are relative and at fixed strain, stiffnesses are at fixed field, and piezoelectric constants are the proper ones. All are those of one domain, with no part from moving walls, hopping defects or a change of phase. Axis 3 is c, from a cation to the anion that it bonds along c, and the tensors are averaged about it. d33f = e33/C33 and e31f = e31 − e33·C13/C33 are a clamped film's, kt² = e33²/(e33² + ε₀·ε33·C33), and the sound speed is the longitudinal one at open circuit. Stiffnesses are the slopes of the stress in the strained state, and C13 is that of σ3. The effective polar frequency is that at which one vibration with all the Born charges' strength would give the ions' part of the permittivity. The shifts are means along axis 3, for a field or a strain along it, and linearity is tested only there. Coordinations are Hoppe's effective ones.", "known_errors": ["Mean errors of r²SCAN+rVV10 against measurements at room temperature, with marks that were set beforehand: undoped wurtzites' stiffness, 5% on 15 values (mark 10%); undoped wurtzites' piezoelectric constants, 17% on 6 values (mark 20%); undoped wurtzites' static permittivity, 8% on 5 values (mark 15%); d33 in wurtzite alloys other than AlScN, 57% on 4 values (mark 30%), which misses; their gain in d33, 37% on 6 changes with doping (mark 50%); wurtzites' optical permittivity, 12% on 11 values (mark 10%) and 37% on 5 changes with doping (mark 50%), which misses.", "For GaN alone, the sizes were off by these amounts: static permittivity +0 to +1% (2 values); stiffness −2 to +5% (5 values); optical permittivity +1% (1 value).", "Most alloys' measured values are films' or resonators', and laboratories differ by up to about half, so that error may not all be the method's. Strained films, GaN's piezoelectric constants and hosts other than AlN, GaN and ZnO weren't checked against measurements.", "Against denser k-meshes, in three alloys, the semilocal permittivities, stiffnesses and e33 moved by 0.2% at most, and the shears' e by under 2%.", "In 8 polar cells VASP, along our DFT code's patterns of shifts, differed on average by 12.6% in the ions' part of ε33, 1.2% in e33 and 0.3% in C33.", "In 12 nitride alloys, the standard deviation between two or three quasi-random arrangements was 0 to 8% in e33, 1 to 12% in d33f and 0 to 5% in ε33."], "phases": {"wurtzite": {"static_permittivity_33": {"r²SCAN+rVV10": 11.11, "r²SCAN": 11.21, "PBEsol": 11.73, "LDA": 11.3}, "static_permittivity_11": {"r²SCAN+rVV10": 9.68, "r²SCAN": 9.72, "PBEsol": 10.24, "LDA": 9.91}, "optical_permittivity_33": {"r²SCAN+rVV10": 5.79, "r²SCAN": 5.77, "PBEsol": 6.29, "LDA": 6.15}, "optical_permittivity_11": {"r²SCAN+rVV10": 5.55, "r²SCAN": 5.53, "PBEsol": 6.04, "LDA": 5.9}, "e33_C_per_m2": {"r²SCAN+rVV10": 0.81, "r²SCAN": 0.74, "PBEsol": 0.75, "LDA": 0.81}, "e31_C_per_m2": {"r²SCAN+rVV10": -0.61, "r²SCAN": -0.59, "PBEsol": -0.59, "LDA": -0.61}, "e15_C_per_m2": {"r²SCAN+rVV10": -0.43, "r²SCAN": -0.4, "PBEsol": -0.4, "LDA": -0.43}, "d33f_pm_per_V": {"r²SCAN+rVV10": 2.4, "r²SCAN": 2.22, "PBEsol": 2.35, "LDA": 2.39}, "e31f_C_per_m2": {"r²SCAN+rVV10": -0.91, "r²SCAN": -0.85, "PBEsol": -0.87, "LDA": -0.92}, "thickness_coupling_kt2_percent": {"r²SCAN+rVV10": 1.9, "r²SCAN": 1.6, "PBEsol": 1.7, "LDA": 1.9}, "C33_GPa": {"r²SCAN+rVV10": 337, "r²SCAN": 334, "PBEsol": 320, "LDA": 341}, "C11_GPa": {"r²SCAN+rVV10": 325, "r²SCAN": 324, "PBEsol": 308, "LDA": 327}, "C12_GPa": {"r²SCAN+rVV10": 157, "r²SCAN": 153, "PBEsol": 149, "LDA": 160}, "C13_GPa": {"r²SCAN+rVV10": 124, "r²SCAN": 120, "PBEsol": 118, "LDA": 128}, "C44_GPa": {"r²SCAN+rVV10": 72, "r²SCAN": 73, "PBEsol": 68, "LDA": 71}, "sound_speed_along_c_km_per_s": {"r²SCAN+rVV10": 6.94, "r²SCAN": 6.92, "PBEsol": 6.76, "LDA": 6.9}, "gap_eV": {"r²SCAN+rVV10": 2.57, "r²SCAN": 2.57, "PBEsol": 2.11, "LDA": 2.33, "HSE06": 3.43}, "lattice_constants_A": {"r²SCAN+rVV10": [3.2, 5.31], "r²SCAN": [3.207, 5.321], "PBEsol": [3.203, 5.319], "LDA": [3.173, 5.272]}, "what_explains_them_in_r²SCAN+rVV10": {"c_over_a": 1.659, "mean_u": 0.3742, "least_and_most_buckling_of_a_column_A": [0.45, 0.74], "volume_per_cation_site_A3": 23.54, "density_g_per_cm3": 7.143, "by_element": {"Ga": {"coordination": 4.0, "bond_A": 1.94, "bader_charge_e": 1.65, "born_charge_11_33_e": [2.65, 2.78], "shift_against_N_pm_per_MV_per_cm": 0.23, "shift_against_N_pm_per_percent_of_strain": 0.61}, "Lu": {"coordination": 4.0, "bond_A": 2.137, "bader_charge_e": 1.94, "born_charge_11_33_e": [2.88, 3.08], "shift_against_N_pm_per_MV_per_cm": 0.29, "shift_against_N_pm_per_percent_of_strain": 2.31}, "N": {"coordination": 3.8, "bond_A": 1.958, "bader_charge_e": -1.7, "born_charge_11_33_e": [-2.68, -2.83]}}, "mean_stress_in_the_plane_GPa": -7.4, "effective_polar_frequency_11_33_per_cm": [555, 514], "ions'_part_of_the_permittivity_33": {"linear": 5.32, "between fields of ±1 MV/cm": 5.33}, "with_the_ions_clamped": {"e33_C_per_m2": -0.95, "C33_GPa": 428}, "ions'_part_of_e33_C_per_m2": {"linear": 1.75, "between strains of ±0.5%": 1.76}}}}, "changes": {"from": "GaN with Lu on 16.7% of the cation sites, as a (0001) film at 0% biaxial strain", "the wurtzite phase's static permittivity along c": {"r²SCAN+rVV10": -0.57, "r²SCAN": -0.55, "PBEsol": -0.61, "LDA": -0.58, "methods_agree_on_the_sign": "yes"}, "the wurtzite phase's e33, in C/m²": {"r²SCAN+rVV10": -0.45, "r²SCAN": -0.45, "PBEsol": -0.46, "LDA": -0.47, "methods_agree_on_the_sign": "yes"}, "the wurtzite phase's d33 with its plane clamped, in pm/V": {"r²SCAN+rVV10": -1.85, "r²SCAN": -1.81, "PBEsol": -1.97, "LDA": -1.9, "methods_agree_on_the_sign": "yes"}, "the wurtzite phase's thickness coupling kt², in %": {"r²SCAN+rVV10": -3.0, "r²SCAN": -2.8, "PBEsol": -2.9, "LDA": -3.1, "methods_agree_on_the_sign": "yes"}, "the wurtzite phase's C33, in GPa": {"r²SCAN+rVV10": 41, "r²SCAN": 40, "PBEsol": 40, "LDA": 43, "methods_agree_on_the_sign": "yes"}}, "r²SCAN+rVV10_structure_of_the_wurtzite_phase": {"cell_A": [[9.6, 0.0, 0.0], [0.0, 11.085, 0.0], [0.0, 0.0, 10.62]], "fractional_positions": {"Ga": "0.0011 0.0008 0.9992; 0.1636 0.2476 0.9984; 0.9983 0.1634 0.2482; 0.1622 0.4098 0.2473; 0.9951 0.0001 0.4992; 0.1590 0.2500 0.4981; 0.9983 0.1667 0.7490; 0.1635 0.4115 0.7525; 0.0053 0.5025 0.9960; 0.1587 0.7543 0.0025; 0.0013 0.6720 0.2491; 0.1602 0.9233 0.2469; 0.9962 0.5003 0.5053; 0.1579 0.7548 0.4987; 0.9977 0.6673 0.7485; 0.1587 0.9201 0.7529; 0.3294 0.9995 0.9998; 0.4992 0.2506 0.0042; 0.3300 0.1714 0.2452; 0.5062 0.4055 0.2486; 0.5047 0.2458 0.4943; 0.3300 0.1619 0.7522; 0.3298 0.4920 0.0116; 0.5000 0.7512 0.9987; 0.5011 0.9245 0.2521; 0.5056 0.7528 0.5061; 0.5007 0.9194 0.7496; 0.8340 0.2516 0.9943; 0.6699 0.1626 0.2540; 0.6732 0.9978 0.5001; 0.8340 0.2493 0.5045; 0.6687 0.1640 0.7441; 0.8389 0.4179 0.7518; 0.6663 0.5005 0.9988; 0.8402 0.7495 0.9957; 0.8386 0.9186 0.2528; 0.6733 0.4997 0.5087; 0.8352 0.7493 0.5051; 0.6731 0.6710 0.7507; 0.8387 0.9156 0.7467", "Lu": "0.3318 0.0034 0.4975; 0.5045 0.4052 0.7535; 0.3285 0.6704 0.2379; 0.3309 0.4952 0.4892; 0.3281 0.6716 0.7589; 0.6679 0.0019 0.9984; 0.8409 0.4132 0.2506; 0.6694 0.6726 0.2524", "N": "0.9977 0.0034 0.1836; 0.1605 0.2467 0.1823; 0.9959 0.1644 0.4352; 0.1427 0.4089 0.4289; 0.9984 0.0042 0.6841; 0.1648 0.2469 0.6858; 0.9989 0.1657 0.9335; 0.1666 0.4128 0.9376; 0.0173 0.5114 0.1777; 0.1498 0.7650 0.1818; 0.9971 0.6640 0.4360; 0.1498 0.9149 0.4288; 0.0033 0.5004 0.6903; 0.1495 0.7605 0.6817; 0.0029 0.6654 0.9320; 0.1647 0.9181 0.9378; 0.3312 0.0040 0.1892; 0.5039 0.2408 0.1874; 0.3301 0.1856 0.4271; 0.5221 0.4088 0.4339; 0.3282 0.9965 0.6999; 0.4974 0.2266 0.6754; 0.3329 0.1673 0.9387; 0.4967 0.4171 0.9542; 0.3347 0.4788 0.1969; 0.5025 0.7700 0.1768; 0.3326 0.6837 0.4445; 0.5150 0.9128 0.4347; 0.3237 0.4930 0.6894; 0.5128 0.7568 0.6881; 0.3284 0.6621 0.9670; 0.4856 0.9113 0.9310; 0.6707 0.9995 0.2008; 0.8326 0.2348 0.1775; 0.6722 0.1634 0.4387; 0.8340 0.4152 0.4537; 0.6711 0.9979 0.6885; 0.8338 0.2513 0.6888; 0.6644 0.1834 0.9261; 0.8368 0.4195 0.9389; 0.6584 0.4952 0.1791; 0.8472 0.7592 0.1784; 0.6688 0.6647 0.4548; 0.8351 0.9130 0.4386; 0.6801 0.5067 0.6914; 0.8366 0.7514 0.6881; 0.6683 0.6682 0.9380; 0.8479 0.9108 0.9287"}}, "run_times": ["one phase's search with PET-MAD, and its r²SCAN+rVV10 relaxations in our DFT code (96 atoms): 163 s on 4 vCPUs (AMD EPYC).", "one phase's search with PET-MAD, and its r²SCAN+rVV10 relaxations in our DFT code (96 atoms): 118 s on 8 vCPUs (AMD EPYC).", "one phase's r²SCAN+rVV10 relaxations in our DFT code as a clamped film, with starts and steps from PET-MAD (96 atoms): 260 s on 8 vCPUs (Intel Xeon).", "r²SCAN+rVV10 relaxations and responses to fields and strains, for 1 phase, in our DFT code (96 atoms): 8,026 s on 16 vCPUs (Intel Xeon).", "the phases relaxed again in r²SCAN, in our DFT code, with steps from PET-MAD (96 atoms): 265 s on 8 vCPUs (Intel Xeon).", "r²SCAN relaxations and responses to fields and strains, for 1 phase, in our DFT code (96 atoms): 5,583 s on 16 vCPUs (Intel Xeon).", "the phases relaxed again in PBEsol, in our DFT code, with steps from PET-MAD (96 atoms): 80 s on 8 vCPUs (Intel Xeon).", "PBEsol relaxations and responses to fields and strains, for 1 phase, in our DFT code (96 atoms): 4,573 s on 16 vCPUs (AMD EPYC).", "the phases relaxed again in LDA, in our DFT code, with steps from PET-MAD (96 atoms): 228 s on 8 vCPUs (Intel Xeon).", "LDA relaxations and responses to fields and strains, for 1 phase, in our DFT code (96 atoms): 4,310 s on 16 vCPUs (AMD EPYC 9755).", "HSE06 single points in our DFT code, with a search for lower electronic states (96 atoms): 239 s on 16 vCPUs (AMD EPYC)."]}